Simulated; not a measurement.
{"molecule": "Si(NH2)(NMe2)", "what": "How amido(dimethylamido)silicon ionises, takes up an electron and breaks into ions, in the gas", "formula": "C2H8N2Si", "ligands": {"NH2": "amido", "NMe2": "dimethylamido"}, "about": "Each species is calculated as one molecule in vacuum, in its lowest form found. Molecules are chosen to fill series, and some have never been made.", "series": ["The ions of M(NH2)(NMe2), in the gas", "The ions of Si(NMe2)X, in the gas", "The ions of Si(NH2)X, in the gas", "The ions of Si(NH2)₂₋ₙ(NMe2)ₙ, in the gas", "The ions of Si(NH2)(NMe2)ₙ, in the gas", "Ions by the loss of NH2 from M(NH2)(NMe2), in the gas", "Ions by the loss of X from Si(NMe2)X, in the gas", "Ions by the loss of NH2 from Si(NH2)X, in the gas", "Ions by the loss of NH2 from Si(NH2)(NMe2)ₙ, in the gas", "Ions by the loss of NMe2 from M(NH2)(NMe2), in the gas", "Ions by the loss of NMe2 from Si(NMe2)X, in the gas", "Ions by the loss of X from Si(NH2)X, in the gas", "Ions by the loss of NMe2 from Si(NH2)(NMe2)ₙ, in the gas"], "method": {"program": "PySCF 2.15.1, with density fitting. Our own code converges most of its orbitals, by direct minimisation, moves the atoms, and does some of its sums in a faster order.", "structures": "Relaxed in ωB97X-D3(BJ) and def2-TZVP (def2-SVP on C and H past 12 atoms), with core potentials beyond Kr, and with diffuse s and p functions for an anion. Differences of its forces gave the harmonic vibrations. Hirshfeld's charges and spins rest on spherical, spin-restricted Hartree–Fock atoms in their ground configurations, with fractional fillings.", "search": "A neutral's shapes, conformers and spins were searched with the learned potential OrbMol-v2, and then with DFT. Each ion was relaxed in its likely spins, first in def2-SVP, from the neutral's structure, from forms that the potential proposed and, with up to 8 atoms, from stretched and bent ones. NMe2⁺ also started with a hydrogen moved on to the radical's N, O or S. An ion is given in the lowest form that any start reached, even if its bonds changed. Other isomers weren't searched for, and may lie lower.", "energies": "Differences of single points on those structures, with all electrons and scalar relativity (X2C), in x2c-TZVPPall with diffuse s, p and d functions (on H, x2c-TZVPall with a diffuse s). Each electronic state is the lowest found in ωB97X-D3(BJ), and the other methods start from it. Open shells are unrestricted, and so is a singlet where that was found to lower it. The main method is ωB97M-V, whose VV10 term is added after convergence, and B2GP-PLYP is a double hybrid. Each species has the spin that is lowest in ωB97M-V, unless all three other functionals put another lower. PBE0, and r²SCAN more so, tend to spread a hole or an extra electron too widely, which makes such ions too stable. An anion counts only if it holds its electron, in ωB97M-V and at its own structure, since the energy of one that doesn't depends on the basis.", "CCSD(T)": "On BHandHLYP's determinant of the same state, in x2c-QZVPPall with diffuse s to f functions (on H, x2c-TZVPPall with diffuse s and p). The empty orbitals are cut to the natural ones with fillings over about 10⁻⁴, and MP2 adds the rest. The valence is correlated, with the outer core of groups 1 to 12 and the filled d shell of groups 13 and 14. It isn't extrapolated to a complete basis.", "shared_terms": "Every method's value includes the same spin–orbit shift, from two-component X2C with Boettger's screening, in a split-valence basis, with 30% exact and 70% non-collinear Slater exchange, whose spin part is scaled where a transition metal's spin would otherwise change. In tests that scaling itself lowered a state by up to 0.14 eV (2% of an ionisation energy), and which states had it isn't recorded. The shift can also miss much of a degenerate level's lowering, which matters most in small radicals of heavy metals. Adiabatic values and thresholds are for 0 K, with the same unscaled zero-point energies. Vertical ones have none. An affinity is positive where the anion lies below the neutral.", "neutrals_whose_search_was_refined_in_PBE0-D3(BJ)_in_dft": ["Si(NMe2)", "NH2", "NMe2"]}, "checks_against_measurements": ["On 58 measured vertical ionisation energies of main-group molecules (all closed-shell, and mostly halides, hydrides and organics), ωB97M-V is off by a mean of 0.14 eV (1.3%), which passes the limit of 3% that was set beforehand, as do its trends. It had no case like this one, so this counts as unchecked.", "On 34 measured adiabatic ionisation energies of main-group molecules (mostly small hydrides, halides and alkyls, and none of Ga, In, Sn or Zn), ωB97M-V is off by a mean of 0.16 eV (1.6%), which passes the limit of 3% that was set beforehand, as do its trends. It had no case like this one, so this counts as unchecked.", "On 16 measured thresholds of dissociative ionisation (of halomethanes, three hydrides and three carbonyls), ωB97M-V is off by a mean of 0.25 eV (2.1%), which passes the limit of 3% that was set beforehand, as do its trends. It had no case like this one, so this counts as unchecked.", "Vertical affinities and the other thresholds have no check of their own."], "check_of_the_search": "120 of these molecules, of up to 25 atoms, were drawn at random and calculated again from other starts, with twice the search. Of 63 main-group ones, 59 kept their ionisation energies and adiabatic affinity within 0.05 eV (about 0.5% of an ionisation energy), and in 1 a value changed by over 0.2 eV or only one search found the ion. Of 57 with a transition metal, 54 kept their ionisation energies and adiabatic affinity within 0.05 eV (about 0.5% of an ionisation energy), and in none a value changed by over 0.2 eV or only one search found the ion.", "check_in_a_second_code": "Psi4 1.11 repeated ωB97M-V's single points for 56 small molecules drawn at random, from its own first guess and with no search for the electronic state. Of 99 adiabatic ionisation energies and affinities, 88 agree within 0.02 eV (about 0.2% of an ionisation energy, or 1% of an affinity), and 9 differ by over 0.1 eV. In 8 of those Psi4's total energies are the higher, as they would be if it stopped in a higher state. The median difference is 0.3 meV. ", "doubts": ["Some of these results are doubtful; see the notes after them."], "ionisation": {"vertical_ionisation_energy": {"eV": {"ωB97M-V": 8.53, "PBE0-D3(BJ)": 8.31, "r²SCAN-D4": 8.16, "B2GP-PLYP-D3(BJ)": 8.48, "CCSD(T)": 8.51}, "agreement": "They agree on its sign, and span 0.37 eV (4% of ωB97M-V's).", "of_which_eV": {"spin–orbit": 0.0}}, "adiabatic_ionisation_energy": {"eV": {"ωB97M-V": 7.97, "PBE0-D3(BJ)": 7.76, "r²SCAN-D4": 7.65, "B2GP-PLYP-D3(BJ)": 7.8, "CCSD(T)": 7.95}, "agreement": "They agree on its sign, and span 0.32 eV (4% of ωB97M-V's).", "of_which_eV": {"zero-point": 0.01, "spin–orbit": 0.0}}, "the_ion's_relaxation_from_the_neutral's_structure_in_ωB97M-V_eV": -0.57, "the_orbital_that_is_emptied_in_ωB97M-V": {"percent_on": {"N 2p": 36, "Si 3p": 26, "Si 3s": 23, "H 1s": 8}, "rms_radius_Å": 1.9, "without_that_electron_it_is_a": "doublet"}}, "attachment": {"notes": ["At the neutral's structure, Si(NH2)(NMe2)⁻ isn't bound in these calculations, so no vertical affinity is given.", "The lowest form found of Si(NH2)(NMe2)⁻ doesn't hold its electron in ωB97M-V."]}, "breaking": {"a_threshold_is": "The least energy that an electron has to bring, for two parts at rest in their lowest forms. An ion can appear later than that, since no barrier or rate of breaking is calculated, and attachment happens only at the molecule's resonances, which aren't calculated either. A negative threshold means that the step gives out energy. To break a bond into neutrals or an ion pair, an electron usually has to excite the molecule first, which can take several eV more than the energy given. Only the breaks that are listed were calculated, and another, such as one within a ligand or the loss of H2 or HX, may need less.", "breaks": [{"parts": [{"species": "Si(NMe2)", "name": "(dimethylamido)silicon", "spins": {"Si(NMe2)": "doublet", "Si(NMe2)⁺": "singlet", "Si(NMe2)⁻": "triplet"}, "in_ωB97M-V_eV": {"adiabatic ionisation energy": 6.23, "adiabatic electron affinity": 0.05}}, {"species": "NH2", "name": "amino radical", "spins": {"NH2": "doublet", "NH2⁺": "triplet", "NH2⁻": "singlet"}, "in_ωB97M-V_eV": {"adiabatic ionisation energy": 11.11, "adiabatic electron affinity": 0.67}}], "thresholds": [{"bond dissociation energy at 0 K": "Si(NH2)(NMe2) → Si(NMe2) + NH2", "eV": {"ωB97M-V": 4.28, "PBE0-D3(BJ)": 4.06, "r²SCAN-D4": 3.97, "B2GP-PLYP-D3(BJ)": 4.14, "CCSD(T)": 4.18}, "agreement": "They agree on its sign, and span 0.31 eV (7% of ωB97M-V's).", "of_which_eV": {"zero-point": -0.2, "spin–orbit": 0.0}}, {"dissociative ionisation": "e⁻ + Si(NH2)(NMe2) → Si(NMe2)⁺ + NH2 + 2 e⁻", "eV": {"ωB97M-V": 10.51, "PBE0-D3(BJ)": 10.6, "r²SCAN-D4": 10.56, "B2GP-PLYP-D3(BJ)": 10.49, "CCSD(T)": 10.59}, "agreement": "They agree on its sign, and span 0.11 eV (1% of ωB97M-V's).", "of_which_eV": {"zero-point": -0.2, "spin–orbit": 0.0}, "dissociation_energy_of_Si(NH2)(NMe2)⁺_into_these_in_ωB97M-V_eV": 2.54}, {"dissociative ionisation": "e⁻ + Si(NH2)(NMe2) → Si(NMe2) + NH2⁺ + 2 e⁻", "eV": {"ωB97M-V": 15.39, "PBE0-D3(BJ)": 15.16, "r²SCAN-D4": 15.06, "B2GP-PLYP-D3(BJ)": 15.22, "CCSD(T)": 15.31}, "agreement": "They agree on its sign, and span 0.33 eV (2% of ωB97M-V's).", "of_which_eV": {"zero-point": -0.26, "spin–orbit": 0.0}, "dissociation_energy_of_Si(NH2)(NMe2)⁺_into_these_in_ωB97M-V_eV": 7.42}, {"dissociative attachment": "e⁻ + Si(NH2)(NMe2) → Si(NMe2)⁻ + NH2", "eV": {"ωB97M-V": 4.22, "PBE0-D3(BJ)": 3.83, "r²SCAN-D4": 3.68, "B2GP-PLYP-D3(BJ)": 4.07, "CCSD(T)": 4.05}, "agreement": "They agree on its sign, and span 0.54 eV (13% of ωB97M-V's).", "of_which_eV": {"zero-point": -0.26, "spin–orbit": 0.0}}, {"dissociative attachment": "e⁻ + Si(NH2)(NMe2) → Si(NMe2) + NH2⁻", "eV": {"ωB97M-V": 3.61, "PBE0-D3(BJ)": 3.52, "r²SCAN-D4": 3.44, "B2GP-PLYP-D3(BJ)": 3.5, "CCSD(T)": 3.46}, "agreement": "They agree on its sign, and span 0.17 eV (5% of ωB97M-V's).", "of_which_eV": {"zero-point": -0.21, "spin–orbit": 0.0}}, {"ion pair": "e⁻ + Si(NH2)(NMe2) → Si(NMe2)⁺ + NH2⁻ + e⁻", "eV": {"ωB97M-V": 9.84, "PBE0-D3(BJ)": 10.06, "r²SCAN-D4": 10.02, "B2GP-PLYP-D3(BJ)": 9.85, "CCSD(T)": 9.86}, "agreement": "They agree on its sign, and span 0.22 eV (2% of ωB97M-V's).", "of_which_eV": {"zero-point": -0.21, "spin–orbit": 0.0}}]}, {"parts": [{"species": "Si(NH2)", "name": "amidosilicon", "spins": {"Si(NH2)": "doublet", "Si(NH2)⁺": "singlet", "Si(NH2)⁻": "triplet"}, "in_ωB97M-V_eV": {"adiabatic ionisation energy": 6.63, "adiabatic electron affinity": -0.07}}, {"species": "NMe2", "name": "dimethylaminyl radical", "spins": {"NMe2": "doublet", "NMe2⁺": "singlet", "NMe2⁻": "singlet"}, "in_ωB97M-V_eV": {"adiabatic ionisation energy, to NMe2⁺ (rearranged)": 5.76, "adiabatic electron affinity": 0.47}, "notes": ["NMe2⁺ has 1 stretched or broken C–H bond (1.97 Å) and 1 new N–H contact at a bonding distance (1.02 Å).", "In the search's def2-SVP, the lowest form with the neutral's bonds is a triplet 3.2 eV higher, which may not be a minimum."]}], "thresholds": [{"bond dissociation energy at 0 K": "Si(NH2)(NMe2) → Si(NH2) + NMe2", "eV": {"ωB97M-V": 3.78, "PBE0-D3(BJ)": 3.58, "r²SCAN-D4": 3.48, "B2GP-PLYP-D3(BJ)": 3.74, "CCSD(T)": 3.79}, "agreement": "They agree on its sign, and span 0.31 eV (8% of ωB97M-V's).", "of_which_eV": {"zero-point": -0.18, "spin–orbit": 0.0}}, {"dissociative ionisation": "e⁻ + Si(NH2)(NMe2) → Si(NH2)⁺ + NMe2 + 2 e⁻", "eV": {"ωB97M-V": 10.41, "PBE0-D3(BJ)": 10.55, "r²SCAN-D4": 10.5, "B2GP-PLYP-D3(BJ)": 10.53, "CCSD(T)": 10.61}, "agreement": "They agree on its sign, and span 0.20 eV (2% of ωB97M-V's).", "of_which_eV": {"zero-point": -0.19, "spin–orbit": 0.0}, "dissociation_energy_of_Si(NH2)(NMe2)⁺_into_these_in_ωB97M-V_eV": 2.44}, {"dissociative ionisation": "e⁻ + Si(NH2)(NMe2) → Si(NH2) + NMe2⁺ (rearranged) + 2 e⁻", "eV": {"ωB97M-V": 9.54, "PBE0-D3(BJ)": 9.47, "r²SCAN-D4": 9.47, "B2GP-PLYP-D3(BJ)": 9.47, "CCSD(T)": 9.52}, "agreement": "They agree on its sign, and span 0.07 eV (1% of ωB97M-V's).", "of_which_eV": {"zero-point": -0.03, "spin–orbit": 0.0}, "dissociation_energy_of_Si(NH2)(NMe2)⁺_into_these_in_ωB97M-V_eV": 1.57}, {"dissociative attachment": "e⁻ + Si(NH2)(NMe2) → Si(NH2)⁻ + NMe2", "eV": {"ωB97M-V": 3.85, "PBE0-D3(BJ)": 3.48, "r²SCAN-D4": 3.31, "B2GP-PLYP-D3(BJ)": 3.79, "CCSD(T)": 3.76}, "agreement": "They agree on its sign, and span 0.54 eV (14% of ωB97M-V's).", "of_which_eV": {"zero-point": -0.21, "spin–orbit": 0.0}}, {"dissociative attachment": "e⁻ + Si(NH2)(NMe2) → Si(NH2) + NMe2⁻", "eV": {"ωB97M-V": 3.31, "PBE0-D3(BJ)": 3.19, "r²SCAN-D4": 3.07, "B2GP-PLYP-D3(BJ)": 3.28, "CCSD(T)": 3.28}, "agreement": "They agree on its sign, and span 0.24 eV (7% of ωB97M-V's).", "of_which_eV": {"zero-point": -0.26, "spin–orbit": 0.0}}, {"ion pair": "e⁻ + Si(NH2)(NMe2) → Si(NH2)⁻ + NMe2⁺ (rearranged) + e⁻", "eV": {"ωB97M-V": 9.61, "PBE0-D3(BJ)": 9.37, "r²SCAN-D4": 9.3, "B2GP-PLYP-D3(BJ)": 9.52, "CCSD(T)": 9.49}, "agreement": "They agree on its sign, and span 0.31 eV (3% of ωB97M-V's).", "of_which_eV": {"zero-point": -0.06, "spin–orbit": 0.0}}]}], "notes": ["In ωB97M-V the lowest dissociative ionisation here is e⁻ + Si(NH2)(NMe2) → Si(NH2) + NMe2⁺ (rearranged) + 2 e⁻, at 9.54 eV. It's the lowest in the other methods too.", "Of the thresholds given, the lowest whose ion keeps its own bonds is e⁻ + Si(NH2)(NMe2) → Si(NH2)⁺ + NMe2 + 2 e⁻, at 10.41 eV.", "In ωB97M-V the lowest dissociative attachment here is e⁻ + Si(NH2)(NMe2) → Si(NH2) + NMe2⁻, at 3.31 eV. It's the lowest in the other methods too."]}, "structures": [{"species": "Si(NH2)(NMe2)", "spin": "singlet", "spins_relaxed": ["singlet", "triplet"], "starts_relaxed": {"by the learned potential": 38, "by DFT": 2}, "in_ωB97X-D3(BJ)": {"parts": [{"part": "Si", "count": 1, "Hirshfeld_charge_e": 0.17}, {"part": "NH2", "count": 1, "distances_Å": {"Si–N": 1.72}, "Hirshfeld_charge_e": -0.1}, {"part": "NMe2", "count": 1, "distances_Å": {"Si–N": 1.722}, "Hirshfeld_charge_e": -0.07}], "angles_degrees": {"N–Si–N": [103]}, "zero_point_energy_eV": 2.984, "atoms_Å": "Si 0.000 0.000 0.000; N 1.252 -0.084 -1.177; H 1.730 -0.887 -1.555; H 1.609 0.779 -1.558; C -1.309 -1.945 1.377; N -0.316 -1.655 0.354; C 0.271 -2.857 -0.202; H -0.867 -2.507 2.220; H -2.143 -2.546 0.970; H -1.725 -1.006 1.774; H -0.509 -3.525 -0.610; H 0.964 -2.624 -1.021; H 0.830 -3.425 0.564"}}, {"species": "Si(NH2)(NMe2)⁺", "spin": "doublet", "⟨S²⟩_in_ωB97M-V": 0.75, "starts_relaxed": {"by the learned potential": 24, "by DFT": 2}, "in_ωB97X-D3(BJ)": {"parts": [{"part": "Si", "count": 1, "Hirshfeld_charge_e": 0.66, "Hirshfeld_spin": 0.75}, {"part": "NH2", "count": 1, "distances_Å": {"Si–N": 1.659}, "Hirshfeld_charge_e": 0.1, "Hirshfeld_spin": 0.11}, {"part": "NMe2", "count": 1, "distances_Å": {"Si–N": 1.649}, "Hirshfeld_charge_e": 0.24, "Hirshfeld_spin": 0.14}], "angles_degrees": {"N–Si–N": [121]}, "zero_point_energy_eV": 2.996, "atoms_Å": "Si 0.000 0.000 0.000; N 0.943 -0.631 -1.211; H 0.891 -0.340 -2.180; H 1.739 -1.227 -1.018; C -2.147 1.543 0.650; N -1.458 0.693 -0.336; C -2.224 0.417 -1.563; H -2.352 2.526 0.202; H -1.520 1.686 1.542; H -3.095 1.075 0.953; H -3.200 -0.016 -1.299; H -2.380 1.358 -2.113; H -1.688 -0.292 -2.208"}}], "notes_on_the_results": {"doubts": ["The singlet of Si(NMe2)⁻ lies too close to its triplet to be sure of its spin.", "The singlet of Si(NH2)⁻ lies too close to its triplet to be sure of its spin."]}, "run_times": ["search over shapes, conformers and spins, with the learned potential OrbMol-v2, 2 runs (4 to 13 atoms): 17 to 35 s each on 4 vCPUs (AMD EPYC).", "ωB97X-D3(BJ) relaxations of a neutral species, with its vibrations, and its single points in four functionals and with spin–orbit coupling, and its ions at that structure, its Hartree–Fock orbitals and its dipole in small fields, in PySCF, 5 runs (3 to 13 atoms): 36 to 574 s each on 4 vCPUs (AMD EPYC, Intel Xeon).", "CCSD(T) in a quadruple-zeta basis, in PySCF, 6 runs (10 to 13 atoms): 72 to 510 s each on 8 vCPUs (AMD EPYC).", "search over the ions' shapes, conformers and spins, with the learned potential OrbMol-v2, 5 runs (3 to 13 atoms): 16 to 78 s each on 4 vCPUs (AMD EPYC).", "ωB97X-D3(BJ) relaxations of a cation, with its vibrations, and its single points in four functionals and with spin–orbit coupling, in PySCF, 5 runs (3 to 13 atoms): 22 to 610 s each on 4 vCPUs (AMD EPYC, Intel Xeon).", "ωB97X-D3(BJ) relaxations of an anion, in PySCF (13 atoms): 437 s on 4 vCPUs (AMD EPYC).", "ωB97X-D3(BJ) relaxations of an anion, with its vibrations, and its single points in four functionals and with spin–orbit coupling, in PySCF, 4 runs (3 to 10 atoms): 26 to 624 s each on 4 vCPUs (AMD EPYC).", "CCSD(T) in a quadruple-zeta basis, in PySCF, 9 runs (3 to 9 atoms): 9 to 250 s each on 4 vCPUs (AMD EPYC, Intel Xeon)."]}